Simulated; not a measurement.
{"formula": "BiMgO(AsO4)", "space_group": "P-1", "property": "effective masses", "method": {"name": "r²SCAN without spin–orbit coupling or phonons, as the bare bands' conductivity masses, averaged over each edge's carriers at 300 K", "program": "The DFT code and BoltzTraP2 26.3.1", "known_error": "Without spin–orbit coupling, masses in compounds of Tl, Pb, Bi, Po or At can be far off, and in our tests on two lead chalcogenides were about four times the measured ones or more."}, "notes": ["A carrier's mass is the harmonic mean over directions.", "The distance to the next band is the least at one k-point, among the states within 0.1 eV of the edge.", "Spin–orbit coupling on its heavy atoms can change the masses markedly.", "Coordinates of k are in the reciprocal axes of the conventional cell.", "The remaining notes are on the crystal's structure and ground state.", "With spin–orbit coupling a gap in r²SCAN is usually too narrow, so it needn't be nearer the real one than the gap without."], "structure": {"cell": {"a": 5.29, "b": 6.764, "c": 6.868, "alpha": 110.81, "beta": 107.95, "gamma": 95.86}, "sites": [["Bi", "2i", 0.0921, 0.2609, 0.0321], ["Mg", "2i", 0.331, 0.8656, 0.7295], ["As", "2i", 0.3425, 0.3161, 0.6127], ["O", "2i", 0.0814, 0.2751, 0.3742], ["O", "2i", 0.234, 0.1549, 0.7258], ["O", "2i", 0.2688, 0.9998, 0.0477], ["O", "2i", 0.3721, 0.7394, 0.4277], ["O", "2i", 0.4181, 0.5832, 0.7921]], "relaxed_in": "r²SCAN", "starting_structure": "a guess, made by putting other elements into another crystal's structure, and relaxing or resizing it with learned potentials"}, "values": {"electron_mass_mₑ": 1.1, "electron_masses_by_direction_mₑ": {"at 19° from [10−1]": 0.7, "at 6° from [101]": 0.96, "at 5° from the normal to the ac plane": 4.2}, "electron_density_of_states_mass_mₑ": 2.0, "effective_density_of_conduction_states_at_300_K_per_cm3": 7.2e+19, "conduction_bottom_at": "near k = (0, 0.15, 0.43)", "distance_to_the_next_conduction_band_eV": 0.71, "hole_mass_mₑ": 1.8, "hole_masses_by_direction_mₑ": {"at 18° from b": 0.96, "at 13° from [1−1−1]": 2.5, "at 22° from [111]": 4.1}, "hole_density_of_states_mass_mₑ": 3.0, "effective_density_of_valence_states_at_300_K_per_cm3": 1.3e+20, "valence_top_at": "near k = (−0.26, 0.1, 0.23)", "distance_to_the_next_valence_band_eV": 0.38}, "ground_state": {"method": "r²SCAN", "program": "dft", "energy_above_hull_meV_per_atom": 0, "magnetic_order": "none"}, "notes_on_the_results": {"notes": ["The remaining notes are on the crystal's structure and ground state.", "Without spin–orbit coupling, a wide gap in r²SCAN of an oxide of Bi is typically within about 10% of the measured edge of absorption."]}, "run_times": {"this_property": ["r²SCAN single point with band energies, 5 runs (16 atoms, 48 k-points): from 13 s (bands at 128 k-points) to 22 s (bands at 279 k-points) on 16 vCPUs (AMD EPYC), summing to 91 s.", "r²SCAN single point with band energies (16 atoms, 48 k-points, bands at 2 k-points): 11 s on 4 vCPUs (AMD EPYC).", "BoltzTraP2, band interpolation and Boltzmann transport (16 atoms, 3 bands, 632 irreducible k-points): 10 s on 4 vCPUs (AMD EPYC).", "Together these used 26 vCPU-minutes."]}}